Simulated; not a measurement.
{"property": "XPS core-level shifts at a defect", "host": "4H-SiC", "formula": "SiC", "space_group": "P6_3mc", "defect": "B on a site of C next to a vacancy of C", "symbol": "B_C–v_C(-1)", "charge": -1, "series": ["Core-level shifts of B in 4H-SiC", "Core-level shifts of the host's atoms around a guest on a site of C next to a vacancy of C in 4H-SiC"], "method": "Every value is calculated by DFT, and not measured, in the plane-wave PAW program VASP 6.6.1. The cell has 160 sites, on a lattice from r²SCAN in our DFT code, with one mean-value k-point, a cutoff of 410 eV and the PAW files B_GW, C and Si_GW. The start is the lowest state of this charge in an earlier search of many sites, shapes and spins, in r²SCAN and HSE06. Its relaxation is in the meta-GGA r²SCAN, as a closed shell. That state's bonds, charges and core levels are used to choose at most three atoms, within 5.5 Å of the defect. On that structure, r²SCAN, the screened hybrid HSE06 and the GGA PBEsol give each one's binding energy as the difference of two total energies (ΔSCF), without and with a whole core hole. Its electron leaves the cell, the valence electrons relax, and the atoms and the other core electrons are held. The hole has no spin, and there is no spin–orbit coupling. Such an energy holds a constant of the PAW file, so only its shift is given, from a reference in the same supercell. Our own code aligns each cell with the perfect one by its far atoms' core levels, and takes out the potential of a charged defect's images, as Kumagai and Oba's point charges (Phys. Rev. B 89, 195205) in the crystal's calculated static permittivity. Bader charges are from critic2, with the smooth valence density summed in the whole density's basins, so they can differ from all-electron ones. The warm-ups start from neutral atoms' density, which in a charged cell draws a harmless warning from VASP's mixer (BRMIX).", "definitions": "A positive shift is to a higher binding energy. It's that between two peaks of one sample, with one Fermi level, in the limit of few defects. A defect that moves the Fermi level also moves all the peaks together, which isn't counted. A charged defect's own potential is counted, with no screening by free carriers or by a nearby defect of the other sign. The initial-state part is from the Kohn–Sham core level in the ground state, and the screening part is the rest, which is negative where the electrons screen the hole better than at the reference. The final state is the one that an SCF with a closed shell reached, and there are no satellites, widths or intensities. Few atoms lie beside a dilute defect, so a shift doesn't show that its peak could be seen. A small v is a vacancy.", "lab_check": "This method missed its lab check, whose mark was a mean miss of 25%. On 36 shifts of a host's atom with one or two known bonds changed, r²SCAN's mean miss was 0.63 eV, or 56% of the measured shifts' mean size (59% in HSE06 and 52% in PBEsol). Of the 34 that were measured at 0.3 eV or more, it gave 33 the right sign and 1 almost no shift, but it gave the smaller shift of Si–H in silicon the wrong sign. All are lines of O, C, Si, Ge or As, so no metal's line was checked, and none was measured at a lone defect in a bulk crystal. They are of the same bond at a surface, at an interface or in a film, where its strain, screening and charge differ. Our shift was too large in 13 of the 14 where our defect was charged (mostly O–H), and too small in 15 of the 22 where it was neutral. On 6 shifts between two forms of a guest, mostly in heavily doped or implanted samples, r²SCAN's mean miss was 2.55 eV (89%), with every sign right. Most of that miss is from two shifts in SiO₂ between forms of opposite charge, which it made about 2.5 times too large.", "known_error": "In our tests in r²SCAN, a cell about twice as large moved 35 shifts at 16 charged defects by a mean 0.02 eV (1.5% of their mean size) and at most 0.08, and 12 shifts at 6 neutral ones by a mean 0.04 eV (6%) and at most 0.15, at a deep defect in silicon. A cutoff of 600 eV with harder PAW files for the light elements moved 20 shifts by a mean 0.01 eV (0.7%). Like atoms' core levels in the perfect cells differ by up to 0.04 eV, and mostly by under 0.01, so a shift of under 0.1 eV means little. Searching 61 defects again, with three times the random moves, found a lower state at 7 of their 183 stable charges (4%).", "notes": ["In our test on one pair of gas molecules, the frozen core of this PAW file for B made the B 1s shift 7% larger than all-electron ΔSCF's in PySCF.", "In our tests on a few gas molecules, the frozen core of this PAW file for Si made Si 2p shifts about 10% larger than all-electron ΔSCF's in PySCF with bonds to F or Cl, and about 20% with bonds to O."], "lines": [{"line": "B 1s", "atom": "B1", "which": "the defect's own B", "neighbours_in_r²SCAN": "4 Si at 1.92 to 1.99 Å", "Bader_charge_in_r²SCAN_e": -2.39, "against": "the line of B_Si(-1) in the same crystal", "shift_eV": {"r²SCAN": -3.43, "HSE06": -3.43, "PBEsol": -3.14}, "agreement_between_methods": "The three methods agree on the sign. They span 0.29 eV, or 9% of their mean size.", "parts_in_r²SCAN_eV": {"initial_state": -3.07, "screening": -0.36}, "alignment_and_images_included_in_r²SCAN_eV": 0.03, "reference_sites_in_r²SCAN": [{"neighbours": "4 C at 1.77 to 1.78 Å", "Bader_charge_e": 1.7}]}, {"line": "Si 2p", "atom": "Si3", "which": "the Si whose bonds the defect changes most, or one of several such, which is on or near a site of its own, 1.8 Å from the nearest part of the defect", "neighbours_in_r²SCAN": "2 C at 1.89 Å and 1 B at 1.99 Å", "Bader_charge_in_r²SCAN_e": 1.8, "against": "the line of Si on the same kind of site in the perfect crystal", "shift_eV": {"r²SCAN": -1.42, "HSE06": -1.37, "PBEsol": -1.29}, "shift_from_the_mean_line_of_all_its_sites_eV": {"r²SCAN": -1.4, "HSE06": -1.35, "PBEsol": -1.27}, "agreement_between_methods": "The three methods agree on the sign. They span 0.13 eV, or 10% of their mean size.", "parts_in_r²SCAN_eV": {"initial_state": -0.88, "screening": -0.54}, "alignment_and_images_included_in_r²SCAN_eV": -0.38, "reference_sites_in_r²SCAN": [{"share": 0.5, "neighbours": "4 C at 1.88 to 1.89 Å", "Bader_charge_e": 2.74, "shift_from_the_mean_eV": -0.02}, {"is_this_atom's": true, "share": 0.5, "neighbours": "4 C at 1.89 to 1.90 Å", "Bader_charge_e": 2.73, "shift_from_the_mean_eV": 0.02}]}, {"line": "C 1s", "atom": "C15", "which": "of the C at and around the defect, the one with the largest initial-state shift, which is on or near a site of its own, 3.1 Å from the nearest part of the defect", "neighbours_in_r²SCAN": "4 Si at 1.85 to 1.89 Å", "Bader_charge_in_r²SCAN_e": -2.75, "against": "the line of C on the same kind of site in the perfect crystal", "shift_eV": {"r²SCAN": -0.68, "HSE06": -0.68, "PBEsol": -0.65}, "shift_from_the_mean_line_of_all_its_sites_eV": {"r²SCAN": -0.7, "HSE06": -0.71, "PBEsol": -0.68}, "agreement_between_methods": "The three methods agree on the sign. They span 0.03 eV, or 4% of their mean size.", "parts_in_r²SCAN_eV": {"initial_state": -0.6, "screening": -0.08}, "alignment_and_images_included_in_r²SCAN_eV": -0.37, "reference_sites_in_r²SCAN": [{"is_this_atom's": true, "share": 0.5, "neighbours": "4 Si at 1.88 to 1.90 Å", "Bader_charge_e": -2.73, "shift_from_the_mean_eV": -0.03}, {"share": 0.5, "neighbours": "4 Si at 1.89 Å", "Bader_charge_e": -2.73, "shift_from_the_mean_eV": 0.03}]}], "structure_in_r²SCAN": {"shape": "One B lies on a 4-fold site of C, with 4 Si at 1.92 to 1.99 Å. A 4-fold site of C is empty, 2.90 Å from the B. The empty site of C is of kind 2 of 2, which has 4 Si at 1.89 Å in the perfect crystal. The site of C that holds B is of kind 2 of 2, which has 4 Si at 1.89 Å in the perfect crystal.", "largest_force_eV_per_Å": 0.02, "triplet_above_the_closed_shell_at_this_structure_and_k_point_eV": 1.29, "nearest_and_most_shifted_atoms": {"columns": "atom, x, y and z (Å from the defect's middle), Bader charge (e), and initial-state shift (eV; B 1s, C 1s and Si 2p) from its own site in the perfect crystal, or for one of the defect's own atoms from its reference", "rows": ["B1 0.718 1.258 0.005 -2.39 -3.07", "Si2 0.824 -2.124 0.388 +1.95 -0.17", "Si3 -0.927 0.401 0.721 +1.80 -0.88", "Si4 -2.263 -1.942 0.711 +1.88 -0.30", "Si5 -0.508 -1.356 -1.831 +1.97 -0.24", "Si6 2.365 0.483 0.621 +2.54 -1.06", "Si7 0.817 1.376 -1.915 +2.56 -1.03", "Si8 0.772 3.127 0.633 +2.49 -0.83", "C9 -2.165 -0.421 -2.418 -2.64 +0.13", "C10 -2.214 -3.802 0.006 -2.66 +0.08", "C11 0.765 -2.107 2.404 -2.63 +0.12", "C12 -2.342 1.427 0.014 -2.74 -0.51", "C13 2.439 -1.286 -0.042 -2.75 -0.58", "C14 -0.770 0.528 2.598 -2.74 -0.54", "C15 0.890 -0.385 -2.592 -2.75 -0.60", "C16 -0.724 2.288 -2.538 -2.73 -0.47"]}, "references": {"B_Si(-1)": "One B lies on a 4-fold site of Si, with 4 C at 1.77 to 1.78 Å. The site of Si that holds B is of kind 2 of 2, which has 4 C at 1.89 to 1.90 Å in the perfect crystal."}, "primitive_cell_Å": ["3.0779 0.0000 0.0000", "-1.5390 2.6655 0.0000", "0.0000 0.0000 10.0772"], "supercell_matrix": [[0, 4, 0], [2, -1, -1], [-5, -2, 0]], "nearest_image_Å": 12.3}, "run_times": ["r²SCAN relaxation in VASP, with core levels and a triplet's single point, 2 runs (159 to 160 atoms): 277 to 401 s each on 16 vCPUs (AMD EPYC).", "r²SCAN relaxation of the perfect cell in VASP, with core levels and Bader charges (160 atoms): 369 s on 16 vCPUs (AMD EPYC).", "r²SCAN single point in VASP, and its Bader charges in critic2, 3 runs (159 to 160 atoms): 228 to 239 s each on 16 vCPUs (AMD EPYC).", "r²SCAN single points without a core hole and with each, in VASP, from a semilocal warm-up, 4 runs (159 to 160 atoms): 379 to 945 s each on 16 vCPUs (AMD EPYC, Intel Xeon).", "HSE06 single point without a core hole, in VASP, from a semilocal warm-up, 3 runs (159 to 160 atoms): 400 to 651 s each on 16 vCPUs (AMD EPYC).", "HSE06 single point with a core hole, in VASP, from a semilocal warm-up, 8 runs (159 to 160 atoms): 397 to 913 s each on 16 vCPUs (AMD EPYC).", "PBEsol single points without a core hole and with each, in VASP, from a semilocal warm-up, 4 runs (159 to 160 atoms): 191 to 274 s each on 16 vCPUs (AMD EPYC).", "PBEsol single point without a core hole, in VASP, from a semilocal warm-up (160 atoms): 72 s on 16 vCPUs (AMD EPYC)."]}